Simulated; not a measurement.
{"formula": "LiBaCeBr6", "space_group": "P-31c", "property": "effective masses", "method": {"name": "r²SCAN+U without spin–orbit coupling or phonons, as the bare bands' conductivity masses, averaged over each edge's carriers at 300 K", "program": "The DFT code and BoltzTraP2 26.3.1"}, "notes": ["A carrier's mass is the harmonic mean over directions.", "The distance to the next band is the least at one k-point, among the states within 0.1 eV of the edge.", "A density-of-states mass is that of one band with both spins which would hold as many carriers.", "Spin–orbit coupling splits a degenerate valence top, and can make the holes' density-of-states mass lighter.", "The moments are held in their order, which a real crystal may have lost at 300 K. Another order, even of nearly the same energy, can halve or double a heavy mass.", "Values are capped at 50 mₑ. A heavier mass is only rough, and the interpolation's noise can make it far too light.", "These masses can depend strongly on the U, and with the same U two codes differed by a quarter in one of our tests. Real carriers in such a crystal may hop as small polarons, which are left out.", "The remaining notes are on the crystal's structure and ground state.", "In our tests on UO₂, CeO₂ and CeF₃, the gap in r²SCAN+U was about 1 to 3 eV too narrow (against the measured gaps in Chen and Kaltsoyannis, J. Phys. Chem. C 126, 11426, 2022; Lukens et al., Chemical Science, 2023; and Itoh et al., Journal of Luminescence, 2009).", "r²SCAN+U can choose the wrong magnetic order, or give one to a crystal that really has none."], "caution": "Some of these results are doubtful; see the notes after them.", "structure": {"cell": {"a": 7.309, "c": 14.013}, "sites": [["Li", "2c", "1/3", "2/3", 0.25], ["Ba", "2b", 0, 0, 0], ["Ce", "2d", "2/3", "1/3", 0.25], ["Br", "12i", 0.0146, 0.3682, 0.1339]], "relaxed_in": "r²SCAN+U (U = 1 eV on Ce)", "starting_structure": "a calculated one from the Alexandria database"}, "values": {"electron_mass_mₑ": "over 50", "electron_masses_by_direction_mₑ": {"in the ab plane": "over 50", "along c": "over 50"}, "electron_density_of_states_mass_mₑ": 30, "effective_density_of_conduction_states_at_300_K_per_cm3": 4.1e+21, "conduction_bottom_at": "M", "distance_to_the_next_conduction_band_of_its_spin_eV": 0.0, "distance_to_the_conduction_bottom_of_the_other_spin_eV": 0.86, "hole_mass_mₑ": "over 50", "hole_masses_by_direction_mₑ": {"in the ab plane": "over 50", "along c": "over 50"}, "hole_density_of_states_mass_mₑ": 24, "effective_density_of_valence_states_at_300_K_per_cm3": 3e+21, "valence_top_at": "M", "distance_to_the_next_valence_band_of_its_spin_eV": 0.0, "distance_to_the_valence_top_of_the_other_spin_eV": 1.4}, "ground_state": {"method": "r²SCAN+U", "program": "dft", "energy_above_hull_meV_per_atom": 45, "magnetic_order": "ferromagnetic", "kind_of_order_is_decided_in_this_method": false}, "notes_on_the_results": {"notes": ["Electrons, whose edge lies at M: 500 mₑ in the ab plane and 310 along c, with a harmonic mean of 420. Their density-of-states mass, that of one band with both spins which would hold as many carriers as all their valleys do, is 30.1 mₑ. At the edge's own wavevector, the next band of its spin lies 0.02 eV higher. Among the states within 0.1 eV of the edge, that vertical distance falls to zero. The other spin's edge lies about 0.86 eV higher.", "Holes, whose edge lies at M: 24000 mₑ in the ab plane and 57000 along c, with a harmonic mean of 30000. Their density-of-states mass, that of one band with both spins which would hold as many carriers as all their valleys do, is 24.2 mₑ. Two bands of one spin meet at the edge, to within 5 meV. The other spin's edge lies about 1.40 eV lower.", "The gap of these bands, 2.14 eV, is well under HSE06's, 4.81, so their edges may be other states than the real ones, or have other shapes.", "The conduction band may be cerium's 4f, which r²SCAN misplaces.", "The interpolation failed our checks on a uniform k-mesh of 108 points, so these masses are from one of 726, with any finer points near the band edges.", "A check of the slopes at some points suggests that the interpolation makes the electrons about 9% too heavy.", "The remaining notes are on the crystal's structure and ground state.", "The magnetic order is undecided, since the lowest states are too close to rank with confidence. The spins lie 7.3 Å or more apart and hardly couple, so they would be paramagnetic at all but the lowest temperatures."], "on_the_method": {"known_error": "We have no test on magnets or on bands as narrow as its electrons' and holes', whose masses depend strongly on the functional and the U, and whose real carriers often hop as small polarons."}}, "run_times": {"this_property": ["r²SCAN+U single point with band energies, 14 runs (18 atoms, 75 k-points, spin-polarised): from 28 s (bands at 51 k-points) to 4.7 min (bands at 320 k-points) on 16 vCPUs, summing to 28 min.", "BoltzTraP2, band interpolation and Boltzmann transport, 3 runs (18 atoms, 8 bands): from 2 s (107 irreducible k-points) to 3 s (40 irreducible k-points) on 4 vCPUs (AMD EPYC), summing to 8 s.", "Together these used 7.4 vCPU-hours."]}}